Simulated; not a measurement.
{"formula": "MoNi14Ga", "space_group": "P4/mmm", "property": "relaxed structure and formation energy", "method": {"name": "r²SCAN", "program": "dft", "known_error": "On magnetic metals in our tests, it missed measured formation enthalpies by 0.08 eV per atom and volumes by 2% on average. Its competing phases and elements may have used any of our builds. Put on one zero, their energies agreed within 0.13 meV per atom in nine of ten, but about one magnetic run in fifty ended in another state."}, "notes": ["A learned potential took the relaxation's first steps, and DFT finished it. No distortion of lower symmetry was looked for, except any that an order of spins or orbitals brings, so the crystal may be unstable against one.", "The hull is built from a list of measured and predicted phases of these elements, in the same method. Most of those were relaxed by a learned potential and then loosely by DFT, which in a few left the potential's cell as it was.", "In our tests the cohesive energies of 22 transition metals missed by 0.4 eV per atom on average, and a compound carries its elements' errors in proportion.", "The states at the Fermi level are averaged over about 0.1 eV.", "A label such as Ni1 counts that element's sites, in the structure's order.", "The formation energy is relative to bcc Mo, ferromagnetic fcc Ni and α-Ga.", "Our list of phases has no other structure of this formula, so none was compared.", "r²SCAN can give a metal moments that are too large, or that the real one lacks, and can choose the wrong order."], "caution": "Some of these results are doubtful; see the notes after them.", "values": {"formation_energy_eV_per_atom": -0.046, "energy_above_hull_meV_per_atom": 39, "cohesive_energy_eV_per_atom": 4.65, "band_gap_eV": 0.0, "states_at_fermi_level_per_eV_per_atom": 1.05, "unenhanced_sommerfeld_coefficient_mJ_per_K2_per_mol_of_atoms": 2.47, "density_g_per_cm3": 9.38, "volume_Å3_per_atom": 10.93, "magnetic_order": "ferromagnetic", "kind_of_order_is_decided_in_this_method": false, "net_moment_μB_per_formula_unit": 6.23, "dimensions_of_bonding": 3, "is_polar": false, "nearest_neighbours_Å": {"Ni–Ni": 2.46, "Mo–Ni": 2.5, "Ni–Ga": 2.5}, "neighbours": {"Mo": "12 Ni (4 at 2.50 and 8 at 2.52 Å) [cuboctahedron]", "Ni1, Ni2 and Ni3": "12 Ni at 2.46 to 2.50 Å [cuboctahedron]", "Ni4": "2 Mo at 2.50 Å, 2 Ga at 2.50 Å and 8 Ni at 2.51 Å [cuboctahedron]", "Ni5": "10 Ni at 2.46 to 2.51 Å, 1 Ga at 2.51 Å and 1 Mo at 2.52 Å [cuboctahedron]", "Ga": "12 Ni (4 at 2.50 and 8 at 2.51 Å) [cuboctahedron]"}, "shortest_distances_of_other_pairs_Å": {"Mo–Ga": 3.53}, "lowest_mixture_of_other_formulas": [{"formula": "Ni", "share_of_atoms": 0.5}, {"formula": "MoNi9Ga2", "space_group": "P4/mmm", "share_of_atoms": 0.375, "formation_energy_eV_per_atom": -0.209, "structure_is_from": "Alexandria"}, {"formula": "MoNi3", "space_group": "Pmmn", "share_of_atoms": 0.125, "formation_energy_eV_per_atom": -0.054, "structure_is_from": "the Materials Project"}], "energy_above_that_mixture_meV_per_atom": 39}, "structure": {"cell": {"a": 4.991, "c": 7.019}, "sites": [["Mo", "1a", 0, 0, 0], ["Ni", "1b", 0, 0, 0.5], ["Ni", "1d", 0.5, 0.5, 0.5], ["Ni", "2e", 0, 0.5, 0.5], ["Ni", "2f", 0, 0.5, 0], ["Ni", "8r", 0.2503, 0.2503, 0.2552], ["Ga", "1c", 0.5, 0.5, 0]], "relaxed_in": "r²SCAN", "before_relaxation": {"source": "a calculated one from the Alexandria database", "space_group": "P4/mmm", "cell": {"a": 5.053, "c": 7.08}, "sites": [["Mo", "1a", 0, 0, 0], ["Ni", "1b", 0, 0, 0.5], ["Ni", "1d", 0.5, 0.5, 0.5], ["Ni", "2e", 0, 0.5, 0.5], ["Ni", "2f", 0, 0.5, 0], ["Ni", "8r", 0.2497, 0.2497, 0.2545], ["Ga", "1c", 0.5, 0.5, 0]]}}, "notes_on_the_results": {"notes": ["The magnetic order is undecided, since the lowest states are too close to rank with confidence."]}, "run_times": {"relaxation_and_ground_state": ["The learned potential PET-OMat, first guess at the structure, which DFT may not use (16 atoms): 14 s on 4 vCPUs (AMD EPYC).", "r²SCAN single point, 15 runs (16 atoms): from 33 s (256 k-points, light settings) to 2.5 min (256 k-points, spin-polarised, light settings) on 4 vCPUs (Intel Xeon), summing to 22 min.", "r²SCAN single point, 34 runs (spin-polarised): from 18 s (16 atoms, 256 k-points, light settings) to 2.7 min (32 atoms, 588 k-points) on 16 vCPUs, summing to 32 min.", "r²SCAN relaxation, 3 runs (spin-polarised): from 14 s (16 atoms, 216 k-points, 5 steps) to 6.6 min (32 atoms, 588 k-points, 5 steps) on 16 vCPUs, summing to 7.2 min.", "r²SCAN single point, 9 runs (spin-polarised, light settings): from 95 s to 4.5 min (both of those: 16 atoms, 256 k-points) on 16 vCPUs, summing to 29 min.", "r²SCAN single point, 3 runs (16 atoms, 256 k-points, spin-polarised, light settings): 4.0 to 7.2 min each on 32 vCPUs (Intel Xeon), summing to 18 min.", "r²SCAN single point (16 atoms, 256 k-points, spin-polarised, light settings): 8.3 min on 4 vCPUs (Intel Xeon).", "r²SCAN single point, with its SCF unconverged (16 atoms, 256 k-points, spin-polarised, light settings): 10 min on 16 vCPUs (Intel Xeon).", "r²SCAN single point, with its SCF unconverged (16 atoms, 256 k-points, spin-polarised, light settings): 18 min on 4 vCPUs (Intel Xeon).", "r²SCAN single point with band energies (16 atoms, 1,176 k-points, bands at 144 k-points, spin-polarised): 80 s on 16 vCPUs (Intel Xeon).", "Together these used 34 vCPU-hours."]}}